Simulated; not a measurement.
{"subject": "A step of wet etching: the Si–H bond of Si–H on the dimer of a nine-atom cage cut from Si(100) and capped with H, attacked in water by H₃O⁺ (hydrolysis), with 3 further water molecules", "context": "The cluster is a free molecule that stands for one site of silicon, with no lattice to hold it. The etchant is met in acid baths. Clusters and etchants are crossed systematically, so this needn't be a workable etch, and one step's rate isn't a film's etch rate.", "cluster_smiles": "[SiH2]1[SiH]2[SiH2][SiH]3[SiH2][SiH]1[SiH2][Si:1]3([H:2])[SiH2]2", "etchant_smiles": "[OH3+:3]", "numbered_atoms": "1 is the centre, 2 leaves it, and 3 or an atom like it attacks. Protons on N, O, S and halogens are free to move, so the names are of the starting forms.", "total_charge": 1, "method": {"search": "A learned potential (OrbMol-v2), with a correction for the solvent that we fitted to DFT, searched at random for the complexes, intermediates and saddles, with protons passing directly or by way of the other molecules. It kept only paths on which the named etchant breaks the named bond, though a water may bind the centre too, and which leave the cluster's other bonds whole. So an attack by another of the molecules, on another bond or on a capping group may be faster. Most of that search ran on a quicker network that we taught to copy the potential, which then refined the lowest. All structures are closed shells, so no path by way of radicals, or of the solid's own electrons and holes, was searched.", "structures_and_vibrations": "B3LYP-D4 in PySCF, in a C-PCM continuum of water with SMD's radii (but at least 2 Å for metals), then converged the lowest candidates, followed each saddle downhill to both its ends by relaxations in short steps, and gave the vibrations, by differences of its forces. Its basis is def2-SVP on H to F, and def2-TZVP on heavier atoms without the main groups' f functions, with diffuse functions on N, chalcogens and halogens. Every structure, vibration and energy here is from DFT or beyond. ", "energies": "Final energies are single points by PySCF, in the def2-TZVPD basis with density fitting, in SMD's continuum of water at 25 °C, with SMD18's radii for Br and I and at least 2 Å for each metal. Elements past Kr have def2's scalar-relativistic core potentials, and there is no other relativity, no spin–orbit coupling and no counterpoise correction. The second continuum is C-PCM, with 1.2 times the van der Waals radii (1.32 Å for H, and at least 2.4 Å for metals) and no surface tensions. The values in a vacuum are on the same structures. There most ions with two or more negative charges don't bind their last electrons, which only the basis holds in. CCSD(T) is a composite estimate of its basis limit in a vacuum, with ωB97M-V's solvation energy added: Hartree–Fock in quadruple zeta, MP2's correlation extrapolated from triple and quadruple zeta (both by PySCF), and Psi4's DLPNO-CCSD(T) less its local MP2 in triple zeta, with its normal cut-offs, but for a tight one on pairs and looser ones on triples. The bases are jun-cc-pV(n+d)Z for H, B to F and Al to Cl, cc-pwCVnZ for the d block, and aug-cc-pwCVnZ less its highest diffuse shell for the heavier p block, with core potentials from Cu on. The d block's outer cores and the heavier p block's d shells are correlated, and other cores are frozen. On 14 small reactions of ours, the local approximation was 0.014 eV (0.6% of their mean size) from canonical CCSD(T) on average, and at most 0.04 eV (3%), and bound every complex a little too weakly.", "charges_and_bond_orders": "Charges, Wiberg's bond orders (both in intrinsic atomic orbitals) and frontier levels are ωB97M-V's in SMD. Atoms are numbered by their lines in that point's own structure, and angles are in degrees.", "free_energies": "A free energy adds to each method's energy the zero-point and thermal terms of a rigid rotor and harmonic oscillator, with Grimme's free-rotor entropy for soft modes, at 1 mol/L. Each state is the lowest arrangement that was found for it, with no symmetry number or entropy of conformers, so values are for one bond. Changes of conformer and of hydrogen bonds, the moves of protons away from an intermediate's centre or within the reactants' and products' complexes, and a metal's uptake of water are all taken to be fast.", "barriers_and_rates": "The barrier is the largest rise in free energy along the path, from the separate reactants, their complex, or any intermediate that is reached before that rise's top. B3LYP-D4, with estimated thermal terms, judges which minima off the path are so reached. But where such a minimum seemed deep enough to raise the barrier, and its way in lay within about 30 kJ/mol of that top, ωB97M-V at 25 °C settles it for all methods. Every method's barrier is along the path that is lowest by ωB97M-V, which needn't be its own lowest. Rates are Eyring's, with no tunnelling or recrossing. The continuum is that of pure water at 25 °C at every temperature, which is a rough stand-in for a hot or concentrated bath, and its own entropy is counted in the energy. Bringing molecules together costs a gas's entropy here, so a barrier from the separate reactants probably grows too fast with temperature, by roughly 15 kJ/mol in 100 K, and these rates give no reliable activation energy."}, "known_errors": "These calculations missed their check against measurements, in every method. On 31 measured rates of molecules in water, ωB97M-V's barriers are 13 kJ/mol (17%) off on average, which is over a hundredfold in rate. It orders 49 of 53 clearly different pairs of molecules' rates rightly, but its differences are about as far off as the measured ones are large. Against 19 etch rates of Si, Ge and their compounds, each taken as one site's barrier, it's 27 kJ/mol (30%) off, and orders only 16 of 21 clear pairs rightly, so it doesn't predict selectivities. Its 22 activation energies are 30 kJ/mol (51%) too low on average. No molecule tested an oxidation, fluoride's attack on Si, or any bond of Si or Ge but Si–O, and nothing tested HfO₂, ZrO₂, a low-k film or any III–V compound but AlN. For Si–Si and Si–H bonds, ωB97M-V's barriers are 4 kJ/mol (5%) off on average against five etch rates of silicon, in baths with no oxidant. H₃O⁺ has to stay beside the bond, and one of its own few waters attacks, so its barrier is probably higher than in a bath. Water's own path also runs in such a bath, so a barrier above water's doesn't mean that this etchant slows the step. In our own tests, three new searches in place of the one, with an earlier and less thorough way of following them up, moved 102 barriers by 4 kJ/mol (6%) on average, 13 of them by over 10, and by at most 26. Converging and vibrating the structures again in a triple-zeta basis on every atom moved 21 smaller cases' barriers by 1.2 kJ/mol (1.4%) on average, and by at most 4. The forces leave out the grid's response. Adding it, on a finer grid, moved 34 structures' free energies by 0.3 kJ/mol on average (0.4% of a typical barrier), and by at most 3.", "separate_reactants": {"about": "The zero of every level is the cluster alone at 1 mol/L, and the etchant together with its waters at 1 mol/L, each in the continuum.", "cluster": {"centre": "Si8", "centre's_charge": 0.04, "centre's_neighbours": [{"atoms": "Si8–H21", "group": "H, which leaves", "length_ang": 1.489, "bond_order": 0.96, "charge": -0.08}, {"atoms": "Si8–Si4", "group": "SiH(Si)(Si)", "length_ang": 2.376, "bond_order": 0.98, "charge": 0.05, "angle_from_the_leaving_atom": 114}, {"atoms": "Si8–Si7", "group": "SiH₂(Si)", "length_ang": 2.353, "bond_order": 0.99, "charge": 0.24, "angle_from_the_leaving_atom": 114}, {"atoms": "Si8–Si9", "group": "SiH₂(Si)", "length_ang": 2.353, "bond_order": 0.99, "charge": 0.24, "angle_from_the_leaving_atom": 114}], "highest_filled_eV": -8.945, "lowest_empty_eV": 0.28}, "etchant_with_its_waters": {"molecules": "H₃O⁺ + 3 H₂O", "highest_filled_eV": -12.24, "imaginary_modes_counted_as_real_per_cm": ["30i"]}}, "mechanism": "direct: no adduct of the new group was found to lie on the path", "lowest_path_found": [{"point": "the reactants' complex", "molecules": "Si₉H₁₄ + H₃O⁺ + 3 H₂O", "free_energy_at_25_C_kJ_per_mol": {"ωB97M-V": 33.6, "PBE0-D3(BJ)": 32.5, "r²SCAN-D4": 36.3, "LC-ωPBE-D3(BJ)": 31.4, "ωB97M-V in C-PCM": 42.9}, "energy_without_thermal_terms_by_ωB97M-V_kJ_per_mol": -25.1, "centre": "Si8", "centre's_charge": 0.05, "centre's_neighbours": [{"atoms": "Si8–H9", "group": "H, which leaves", "length_ang": 1.489, "bond_order": 0.96, "charge": -0.08}, {"atoms": "Si8–Si4", "group": "SiH(Si)(Si)", "length_ang": 2.374, "bond_order": 0.98, "charge": 0.05, "angle_from_the_leaving_atom": 114}, {"atoms": "Si8–Si7", "group": "SiH₂(Si)", "length_ang": 2.354, "bond_order": 0.99, "charge": 0.24, "angle_from_the_leaving_atom": 114}, {"atoms": "Si8–Si10", "group": "SiH₂(Si)", "length_ang": 2.353, "bond_order": 0.99, "charge": 0.24, "angle_from_the_leaving_atom": 114}]}, {"point": "saddle 1", "what": "Between the two ends of its descents, Si8–O12 forms, Si8–H9 breaks and H36 moves from O14 to H9.", "unstable_mode_per_cm": "883i", "that_mode_mostly_changes": ["H9–H36", "O14–H36"], "free_energy_at_25_C_kJ_per_mol": {"ωB97M-V": 175.3, "PBE0-D3(BJ)": 163.2, "r²SCAN-D4": 155.4, "LC-ωPBE-D3(BJ)": 178.4, "ωB97M-V in C-PCM": 185.1}, "energy_without_thermal_terms_by_ωB97M-V_kJ_per_mol": 124.2, "centre": "Si8", "centre's_charge": 0.47, "centre's_neighbours": [{"atoms": "Si8–H9", "group": "H, which leaves", "length_ang": 1.706, "bond_order": 0.41, "charge": -0.28}, {"atoms": "Si8–Si4", "group": "SiH(Si)(Si)", "length_ang": 2.38, "bond_order": 0.92, "charge": 0.03, "angle_from_the_leaving_atom": 82}, {"atoms": "Si8–Si7", "group": "SiH₂(Si)", "length_ang": 2.363, "bond_order": 0.94, "charge": 0.2, "angle_from_the_leaving_atom": 88}, {"atoms": "Si8–Si10", "group": "SiH₂(Si)", "length_ang": 2.427, "bond_order": 0.83, "charge": 0.11, "angle_from_the_leaving_atom": 173}, {"atoms": "Si8–O12", "group": "OH₂", "length_ang": 1.806, "bond_order": 0.51, "charge": -0.69, "hydrogen_bonds_accepted": 0, "angle_from_the_leaving_atom": 81}], "other_changing_bonds": [{"atoms": "H9–H36", "length_ang": 1.066, "bond_order": 0.31}, {"atoms": "O14–H36", "length_ang": 1.159, "bond_order": 0.48}]}, {"point": "the products' complex", "molecules": "Si₉H₁₄O + H₃O⁺ + H₂ + 2 H₂O", "free_energy_at_25_C_kJ_per_mol": {"ωB97M-V": -0.6, "PBE0-D3(BJ)": 2.3, "r²SCAN-D4": -2.0, "LC-ωPBE-D3(BJ)": -0.7, "ωB97M-V in C-PCM": 3.4}, "energy_without_thermal_terms_by_ωB97M-V_kJ_per_mol": -38.5, "centre": "Si8", "centre's_charge": 0.52, "centre's_neighbours": [{"atoms": "Si8–H9", "group": "H₂, which leaves", "length_ang": 3.783, "bond_order": 0, "charge": 0.01}, {"atoms": "Si8–Si4", "group": "SiH(Si)(Si)", "length_ang": 2.379, "bond_order": 0.94, "charge": 0.01}, {"atoms": "Si8–Si7", "group": "SiH₂(Si)", "length_ang": 2.355, "bond_order": 0.95, "charge": 0.2}, {"atoms": "Si8–Si10", "group": "SiH₂(Si)", "length_ang": 2.351, "bond_order": 0.97, "charge": 0.21}, {"atoms": "Si8–O13", "group": "OH", "length_ang": 1.694, "bond_order": 0.71, "charge": -0.83, "hydrogen_bonds_accepted": 1}]}], "barrier": {"at_25_C_kJ_per_mol": {"ωB97M-V": 175.3, "PBE0-D3(BJ)": 163.2, "r²SCAN-D4": 155.4, "LC-ωPBE-D3(BJ)": 178.4, "ωB97M-V in C-PCM": 185.1}, "range_over_the_methods_kJ_per_mol": 29.7, "that_range_as_percent_of_ωB97M-V's_barrier": 17, "by_ωB97M-V_it_runs": "from the separate reactants to saddle 1", "its_parts_by_ωB97M-V_kJ_per_mol": {"energy_in_a_vacuum": 144.2, "the_continuum": -20.0, "zero_point_energy": -4.6, "thermal_enthalpy": -1.7, "minus_T_times_entropy": 57.4}, "the_same_rise_by_the_structures'_B3LYP-D4_kJ_per_mol": 184.7}, "rates": [{"celsius": 25, "barrier_by_ωB97M-V_kJ_per_mol": 175.3, "log10_of_the_rate_per_second_with_1_mol_per_L_of_etchant": {"ωB97M-V": -17.9, "PBE0-D3(BJ)": -15.8, "r²SCAN-D4": -14.4, "LC-ωPBE-D3(BJ)": -18.5, "ωB97M-V in C-PCM": -19.6}, "log10_of_the_dilute_rate_constant_from_the_separate_reactants_by_ωB97M-V_L_per_mol_s": -17.9}, {"celsius": 80, "barrier_by_ωB97M-V_kJ_per_mol": 186.0, "log10_of_the_rate_per_second_with_1_mol_per_L_of_etchant": {"ωB97M-V": -14.6, "PBE0-D3(BJ)": -12.9, "r²SCAN-D4": -11.7, "LC-ωPBE-D3(BJ)": -15.1, "ωB97M-V in C-PCM": -16.1}}, {"celsius": 160, "barrier_by_ωB97M-V_kJ_per_mol": 201.4, "log10_of_the_rate_per_second_with_1_mol_per_L_of_etchant": {"ωB97M-V": -11.3, "PBE0-D3(BJ)": -9.9, "r²SCAN-D4": -8.9, "LC-ωPBE-D3(BJ)": -11.7, "ωB97M-V in C-PCM": -12.5}}], "net_reaction": {"about": "That bond's reaction with the neutral reagent, between separate molecules in the continuum with no explicit water, each at 1 mol/L but for water, which is pure. Against eight measured equilibria, ωB97M-V's net reactions are 28 kJ/mol (109%) too favourable for the four in which HF replaces a borate's OH, and 6 (47%) off on average for the rest.", "smiles": "O + [SiH2]1[SiH]2[SiH2][SiH]3[SiH2][SiH]1[SiH2][SiH]3[SiH2]2 >> O[Si]12[SiH2][SiH]3[SiH2][SiH]([SiH2][SiH]1[SiH2]3)[SiH2]2 + [H][H]", "free_energy_at_25_C_kJ_per_mol": {"ωB97M-V": -37.0, "PBE0-D3(BJ)": -30.8, "r²SCAN-D4": -42.4, "LC-ωPBE-D3(BJ)": -33.1, "CCSD(T)": -34.0, "ωB97M-V in C-PCM": -44.4}, "energy_without_thermal_terms_by_ωB97M-V_kJ_per_mol": -24.1}, "starts_in_the_search": 8236, "series": ["Si–H on cages cut from silicon, in which what changes is the site", "Si–H on the dimer of a nine-atom cage cut from Si(100) and capped with H with each etchant"], "structures_ang": {"the separate cluster": ["Si 0.179 0.973 -2.211", "Si -1.474 -0.580 -1.582", "Si -2.588 0.202 0.332", "Si -0.836 0.200 1.903", "Si 0.384 2.157 1.434", "Si 1.636 1.467 -0.430", "Si 2.528 -0.532 0.420", "Si 0.584 -1.581 1.232", "Si -0.446 -2.489 -0.679", "H 0.963 0.425 -3.353", "H -0.476 2.228 -2.677", "H -2.379 -0.870 -2.729", "H -3.673 -0.747 0.709", "H -3.185 1.555 0.165", "H -1.294 0.101 3.315", "H 1.299 2.521 2.551", "H -0.507 3.316 1.160", "H 2.668 2.452 -0.860", "H 3.221 -1.360 -0.605", "H 3.495 -0.233 1.513", "H 0.843 -2.577 2.307", "H 0.540 -3.127 -1.593", "H -1.480 -3.500 -0.323"], "the reactants' complex": ["Si -0.038 0.770 3.794", "Si -0.783 1.628 1.729", "Si -2.051 -0.055 0.694", "Si -0.386 -1.667 0.282", "Si -0.178 -2.793 2.338", "Si 1.134 -1.258 3.540", "Si 2.875 -0.982 1.987", "Si 1.646 -0.464 0.047", "H 2.372 -0.755 -1.220", "Si 1.093 1.806 0.328", "O -0.556 0.405 -2.524", "O -1.849 2.630 -2.379", "O 1.615 0.612 -3.887", "O -2.082 -1.473 -3.388", "H -1.207 0.550 4.691", "H 0.851 1.767 4.455", "H -1.516 2.909 1.939", "H -3.095 -0.595 1.608", "H -2.726 0.432 -0.537", "H -0.687 -2.564 -0.868", "H 0.560 -4.081 2.204", "H -1.499 -3.076 2.962", "H 1.584 -1.760 4.869", "H 3.838 0.094 2.347", "H 3.631 -2.259 1.852", "H 0.773 2.503 -0.945", "H 2.204 2.545 0.988", "H -1.069 1.288 -2.485", "H -1.150 -0.331 -2.911", "H 0.291 0.512 -3.084", "H -2.626 2.498 -1.810", "H -1.303 3.278 -1.904", "H 1.815 1.522 -4.158", "H 2.359 0.349 -3.320", "H -1.873 -2.292 -2.908", "H -1.969 -1.694 -4.327"], "saddle 1": ["Si -2.824 -2.211 1.802", "Si -3.367 -0.355 0.465", "Si -3.014 -0.964 -1.773", "Si -0.674 -1.165 -1.747", "Si -0.210 -3.273 -0.806", "Si -0.588 -2.864 1.475", "Si 0.687 -0.925 1.839", "Si 0.256 0.311 -0.128", "H 1.722 -0.283 -0.768", "Si -1.788 1.388 0.617", "O 3.671 2.357 -0.948", "O 1.080 1.881 -0.473", "O 0.292 4.226 0.149", "O 3.939 -0.222 -0.642", "H -3.017 -1.876 3.242", "H -3.747 -3.338 1.484", "H -4.766 0.074 0.754", "H -3.465 0.126 -2.684", "H -3.698 -2.220 -2.186", "H -0.032 -0.987 -3.080", "H 1.209 -3.674 -1.021", "H -1.075 -4.351 -1.360", "H -0.244 -4.010 2.365", "H 0.237 -0.218 3.071", "H 2.136 -1.235 1.994", "H -2.313 2.470 -0.274", "H -1.742 1.970 1.992", "H 4.209 -0.476 0.261", "H 3.884 2.718 -1.825", "H 4.031 2.992 -0.306", "H 0.151 4.363 1.100", "H 2.054 1.985 -0.696", "H 0.701 2.801 -0.209", "H -0.532 4.517 -0.275", "H 4.053 0.776 -0.718", "H 2.784 -0.309 -0.689"], "the products' complex": ["Si -1.247 -3.296 1.212", "Si -0.429 -2.661 -0.901", "Si -2.129 -1.587 -2.117", "Si -2.498 0.316 -0.782", "Si -3.819 -0.447 1.010", "Si -2.195 -1.475 2.363", "Si -0.637 0.281 2.491", "Si -0.379 0.769 0.202", "H -0.285 1.963 -3.386", "Si 1.075 -0.873 -0.643", "O 3.858 1.782 -2.105", "O 3.479 1.113 1.992", "O 0.246 2.309 -0.128", "O 2.815 2.673 0.063", "H -2.275 -4.360 1.042", "H -0.133 -3.867 2.021", "H 0.168 -3.833 -1.600", "H -3.361 -2.409 -2.269", "H -1.632 -1.226 -3.472", "H -3.067 1.479 -1.513", "H -4.897 -1.369 0.562", "H -4.445 0.685 1.750", "H -2.706 -1.912 3.692", "H 0.651 -0.084 3.140", "H -1.232 1.431 3.228", "H 2.200 -1.164 0.286", "H 1.639 -0.473 -1.962", "H 3.253 1.170 -2.557", "H 4.037 2.485 -2.751", "H 1.809 2.596 -0.024", "H 2.800 1.129 2.687", "H 3.492 0.191 1.683", "H -0.284 3.087 0.113", "H 3.227 2.322 -0.810", "H 3.093 2.047 0.829", "H -0.193 1.209 -3.345"]}, "run_times": ["search by a learned potential (OrbMol-v2) plus a model of solvation (36 atoms): 707 s on 32 vCPUs (Intel Xeon).", "convergence of saddles, with the descents to their ends, by B3LYP-D4 in C-PCM water, in PySCF, 5 runs (36 atoms): 2,278 to 6,258 s each on 16 vCPUs (AMD EPYC).", "relaxation of the lowest candidates by B3LYP-D4 in C-PCM water, in PySCF, 6 runs (23 to 36 atoms): 46 to 7,664 s each on 16 vCPUs (AMD EPYC, Intel Xeon).", "vibrations by B3LYP-D4 in C-PCM water, in PySCF, 10 runs (23 to 36 atoms): 396 to 1,722 s each on 32 vCPUs (AMD EPYC, Intel Xeon).", "def2-TZVPD single points in PySCF, in four functionals in SMD water, and in ωB97M-V also in C-PCM and a vacuum, 6 runs (36 atoms): 1,137 to 1,515 s each on 8 vCPUs (AMD EPYC, Intel Xeon).", "search by a learned potential (OrbMol-v2) plus a model of solvation, 4 runs (13 to 24 atoms): 33 to 310 s each on 16 vCPUs (AMD EPYC, Intel Xeon).", "relaxation of the lowest candidates by B3LYP-D4 in C-PCM water, in PySCF, 3 runs (2 to 13 atoms): 12 to 107 s each on 4 vCPUs (AMD EPYC).", "vibrations by B3LYP-D4 in C-PCM water, in PySCF, 3 runs (2 to 13 atoms): 4 to 149 s each on 4 vCPUs (AMD EPYC, Intel Xeon).", "search by a learned potential (OrbMol-v2) plus a model of solvation, 2 runs (2 to 3 atoms): 10 to 13 s each on 4 vCPUs (AMD EPYC).", "def2-TZVPD single points in PySCF, in four functionals in SMD water, and in ωB97M-V also in C-PCM and a vacuum, 5 runs (2 to 24 atoms): 5 to 795 s each on 4 vCPUs (AMD EPYC)."]}